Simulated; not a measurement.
{"material": "amorphous SiO₂/largely crystalline HfO₂ with an oxide layer of 50% Dy and 50% La", "family": "dipole layers between amorphous silica and largely crystalline hafnia", "design": {"dopant": "La", "codopant": "Dy", "share": 50}, "added_cations_1e14_per_cm2": {"Dy": 3.63, "La": 3.63}, "method": "Learned potentials made this structure. NEP89 quenched the two films, and PET-MAD relaxed them, and then, with every mass set to 25 u, melted the middle of the stack at 5000 K, held it at 3200 K for 4.5 ps, cooled it to 1400 K in 9 ps and then to 100 K, and relaxed it. r²SCAN in our DFT code at 500 eV (PAW, Γ point, dipole correction) then relaxed it for up to 12 steps, towards 0.12 eV/Å. Atoms tagged 0 stayed where the potentials put them, and those tagged 2 moved as one body. The undoped stacks' and crystalline oxides' values were calculated beforehand in our DFT code, with the same PAW files. A threshold shift is the vacuum step of a blank, which is the same stack with a layer of HfO₂, less this stack's. The learned potential is poor for open 4f shells, so it melted Y in place of Dy, and only the DFT relaxation tells the two apart. There Dy is trivalent, with its 4f electrons held in the core, so their levels are left out of the gap.", "check_against_measurements": "This method missed its check: for six elements, differences between mean shifts were 0.32 V off, where 0.25 was allowed and predicting no change gives 0.44. That supports a large change's direction, and not its size. The other quantities are unchecked. Measured with Dy alone, in other stacks: about −0.25 V from a 1 nm cap, of which an unknown share reached the interface (Van Elshocht et al., Journal of Vacuum Science and Technology B 27, 209, 2009).", "limits": "There is no silicon channel, gate metal or fixed charge, and the layer was put at the interface by hand. The potentials have no explicit long-range electrostatics. PET-MAD's energies favour large dipoles more than r²SCAN's do, so it probably exaggerates differences between layers. The slab's free faces can set its gap. The melt's height is fixed by an assumed volume for each oxide, which the added thickness mostly repeats.", "note": "This is one small glass. Its step scatters from glass to glass by 0.6 to 1.2 V, depending on the layer, so only the mean of many is a prediction. A state's shares are as our DFT code divides it among the atoms, and another division would give other shares.", "caution": "Some of these results are doubtful; see the notes after them.", "zero_of_the_shifts": "The blank only adds HfO₂ to HfO₂, which should shift nothing, yet its vacuum step lies 0.26 ± 0.05 V from that of the stack with no layer, for an unknown cause. So the zero of these shifts is unsure by about that much, and those from the blank were mostly more negative than the measured ones.", "threshold_shift_of_all_cells_V": {"mean": -0.479, "standard_error": 0.073, "cells": 128, "mean_from_the_stack_with_no_layer": -0.215}, "r2SCAN": {"vacuum_step_hafnia_less_silica_eV": 0.069, "slab_gap_eV": 3.735, "highest_filled_state_shares": {"Si": 0.01, "O": 0.93, "Hf": 0.01, "La": 0.04, "Dy": 0.02}, "lowest_empty_state_shares": {"Si": 0.13, "O": 0.51, "Hf": 0.0, "La": 0.35, "Dy": 0.01}, "threshold_shift_V": -1.982, "largest_force_left_eV_per_angstrom": 0.099, "dopants": {"Dy": {"effective_coordination_number": 5.43, "oxygen_bond_angstrom": 2.284, "share_of_its_oxygens_on_Si": 0.52, "share_of_its_oxygens_on_Hf": 0.43}, "La": {"effective_coordination_number": 4.56, "oxygen_bond_angstrom": 2.381, "share_of_its_oxygens_on_Si": 0.56, "share_of_its_oxygens_on_Hf": 0.33}}, "Si_O_Si_bridges": 41, "oxygens_on_one_Si": 14, "O_O_bonds": 0}, "structure_from_the_learned_potentials": {"cell_angstrom": [10.5, 10.5, 29.0], "elements": "Si Si O O O O Si Si O Si Si Si O O Si O O O O O Si Si Si O Si Si O O Si Si O Si O O O O O Si Si O O O O O O O O O O O Si O Si O O O Si O O O Si O O O O O O O O Si Si O O O O O O O O Hf Hf O Hf Hf O O Hf O O Hf Hf O O O Hf O O O O O O O Hf O O Hf Hf Hf Hf O O Hf Hf O O O Hf Hf O O O O O O Hf O O Hf Hf O O O O Hf O O Hf O O O Hf O Hf O O O La Dy O O O O Dy O La O O La O O Dy La Dy O", "tags": "01010001011101111101010101100000111011110001101110110101101000011001101012222211222222211221121212121111111222211221222111212212121221111122111111111111111111111111", "positions_angstrom": [[0.085, 1.847, 6.101], [0.998, 8.034, 9.09], [5.733, 1.923, 8.764], [1.642, 4.078, 13.217], [9.48, 2.924, 5.47], [9.494, 8.159, 6.041], [8.336, 3.964, 6.097], [1.842, 7.458, 11.879], [6.788, 7.422, 5.812], [2.866, 3.272, 14.088], [6.891, 1.977, 9.909], [0.241, 0.133, 13.311], [6.843, 3.628, 5.522], [6.031, 7.062, 11.445], [4.738, 7.885, 11.004], [4.216, 4.171, 14.526], [4.817, 9.381, 11.729], [9.922, 9.206, 12.84], [8.656, 5.58, 5.993], [8.114, 7.324, 12.97], [0.212, 9.227, 6.392], [8.773, 4.248, 10.86], [4.4, 2.756, 8.369], [6.72, 5.076, 12.998], [8.275, 7.118, 6.473], [8.864, 7.016, 9.489], [1.247, 8.425, 10.655], [4.267, 8.167, 5.03], [3.259, 9.254, 5.78], [3.869, 7.798, 8.148], [1.657, 8.867, 5.669], [5.261, 3.991, 5.783], [5.585, 0.515, 13.617], [8.382, 5.674, 10.251], [0.848, 6.136, 11.915], [4.216, 2.88, 5.158], [0.006, 7.823, 18.239], [6.008, 10.425, 12.203], [4.942, 4.66, 15.969], [3.574, 3.13, 9.688], [1.594, 2.156, 5.552], [10.28, 0.24, 5.905], [2.362, 7.375, 8.576], [4.812, 8.083, 9.412], [9.689, 0.96, 14.22], [8.092, 7.309, 8.093], [7.385, 3.334, 10.792], [2.226, 2.499, 15.297], [6.193, 1.213, 11.179], [3.715, 9.208, 7.351], [6.55, 6.665, 12.961], [8.768, 8.243, 10.536], [5.203, 6.975, 5.709], [5.582, 7.425, 14.015], [8.313, 3.641, 7.678], [7.196, 2.713, 14.611], [8.588, 8.623, 12.107], [0.012, 2.103, 7.703], [10.41, 6.834, 9.056], [4.516, 6.73, 7.149], [3.172, 1.799, 5.829], [5.078, 5.465, 5.084], [3.427, 1.845, 7.44], [9.648, 4.189, 12.215], [9.904, 3.549, 9.838], [3.462, 0.288, 5.273], [4.916, 3.97, 7.396], [7.461, 9.761, 12.159], [8.307, 1.574, 9.205], [9.313, 2.744, 8.571], [0.314, 5.061, 13.034], [0.502, 9.185, 8.011], [0.112, 0.959, 18.334], [4.262, 4.342, 22.157], [1.785, 2.587, 23.915], [4.594, 6.092, 23.969], [9.844, 2.585, 23.97], [1.785, 6.089, 23.916], [0.375, 2.644, 20.103], [9.344, 6.123, 18.534], [3.151, 9.589, 22.442], [7.034, 9.59, 23.914], [5.739, 7.838, 23.544], [0.488, 4.334, 23.545], [4.262, 0.84, 22.158], [1.734, 7.84, 21.956], [0.487, 7.835, 23.543], [2.752, 7.88, 18.323], [9.809, 9.877, 16.556], [0.49, 0.835, 23.545], [8.402, 9.588, 22.442], [0.023, 4.396, 18.296], [5.562, 5.839, 19.71], [9.514, 0.836, 22.157], [4.04, 2.452, 18.473], [6.984, 7.835, 21.956], [4.186, 5.97, 16.554], [1.785, 9.587, 23.915], [0.327, 9.617, 20.044], [7.036, 6.09, 23.916], [5.312, 7.805, 18.297], [2.88, 9.653, 20.229], [6.835, 4.306, 19.887], [4.482, 9.245, 16.336], [5.593, 2.718, 19.781], [1.41, 7.874, 19.843], [1.443, 4.378, 19.849], [3.151, 6.091, 22.442], [5.737, 0.838, 23.544], [4.593, 9.588, 23.969], [7.032, 2.587, 23.914], [4.14, 9.58, 18.413], [9.408, 9.613, 18.554], [9.845, 6.086, 23.967], [1.734, 4.338, 21.959], [7.674, 8.86, 15.366], [8.401, 2.585, 22.443], [8.402, 6.086, 22.442], [4.591, 2.592, 23.97], [8.086, 9.608, 20.296], [2.914, 2.464, 20.273], [7.946, 7.987, 18.3], [9.512, 4.334, 22.158], [8.12, 2.556, 20.291], [3.151, 2.59, 22.442], [6.984, 0.837, 21.958], [8.024, 0.801, 18.259], [5.736, 4.339, 23.546], [9.4, 2.649, 18.603], [6.982, 4.34, 21.959], [7.968, 4.278, 18.247], [1.734, 0.84, 21.957], [9.512, 7.837, 22.155], [6.707, 7.866, 19.839], [8.099, 6.108, 20.255], [2.834, 6.159, 20.331], [6.696, 0.812, 19.779], [2.967, 4.336, 18.481], [4.263, 7.84, 22.155], [9.844, 9.586, 23.969], [1.518, 0.856, 19.848], [0.339, 6.12, 20.067], [3.906, 6.218, 18.567], [5.567, 9.583, 19.991], [6.432, 5.249, 15.767], [2.732, 0.835, 18.119], [7.716, 0.667, 15.638], [6.247, 7.525, 16.227], [4.938, 3.378, 16.933], [5.292, 0.793, 18.211], [8.866, 6.268, 16.554], [10.156, 5.498, 14.394], [8.447, 4.317, 15.576], [9.384, 2.518, 16.516], [1.878, 2.642, 11.112], [0.835, 0.914, 12.022], [3.375, 7.109, 11.38], [9.79, 7.936, 15.292], [1.989, 7.988, 13.358], [3.537, 2.497, 12.807], [5.874, 3.079, 13.084], [3.679, 9.347, 14.293], [0.649, 1.161, 16.108], [1.406, 10.276, 14.422]]}, "structure_after_r2SCAN": {"cell_angstrom": [10.5, 10.5, 29.0], "elements": "Si Si O O O O Si Si O Si Si Si O O Si O O O O O Si Si Si O Si Si O O Si Si O Si O O O O O Si Si O O O O O O O O O O O Si O Si O O O Si O O O Si O O O O O O O O Si Si O O O O O O O O Hf Hf O Hf Hf O O Hf O O Hf Hf O O O Hf O O O O O O O Hf O O Hf Hf Hf Hf O O Hf Hf O O O Hf Hf O O O O O O Hf O O Hf Hf O O O O Hf O O Hf O O O Hf O Hf O O O La Dy O O O O Dy O La O O La O O Dy La Dy O", "tags": "01010001011101111101010101100000111011110001101110110101101000011001101012222211222222211221121212121111111222211221222111212212121221111122111111111111111111111111", "positions_angstrom": [[0.085, 1.847, 6.101], [1.006, 8.052, 9.088], [5.733, 1.923, 8.764], [1.572, 4.228, 13.165], [9.48, 2.924, 5.47], [9.494, 8.159, 6.041], [8.336, 3.964, 6.097], [1.812, 7.598, 11.87], [6.788, 7.422, 5.812], [2.778, 3.448, 14.048], [6.887, 2.037, 9.904], [0.122, 0.341, 13.241], [6.843, 3.628, 5.522], [6.012, 7.154, 11.396], [4.704, 7.97, 11.0], [4.106, 4.407, 14.375], [4.753, 9.502, 11.649], [9.838, 9.398, 12.795], [8.656, 5.58, 5.993], [8.088, 7.457, 12.924], [0.212, 9.227, 6.392], [8.758, 4.32, 10.832], [4.4, 2.756, 8.369], [6.733, 5.218, 12.991], [8.275, 7.118, 6.473], [8.874, 7.071, 9.491], [1.255, 8.542, 10.615], [4.267, 8.167, 5.03], [3.259, 9.254, 5.78], [3.869, 7.798, 8.148], [1.657, 8.867, 5.669], [5.261, 3.991, 5.783], [5.542, 0.633, 13.553], [8.358, 5.74, 10.234], [0.794, 6.3, 11.907], [4.216, 2.88, 5.158], [-0.301, 8.127, 18.044], [5.956, 10.524, 12.148], [4.753, 4.955, 15.836], [3.594, 3.18, 9.678], [1.594, 2.156, 5.552], [10.28, 0.24, 5.905], [2.362, 7.375, 8.576], [4.798, 8.117, 9.401], [9.569, 1.261, 14.044], [8.092, 7.309, 8.093], [7.37, 3.416, 10.745], [2.162, 2.731, 15.301], [6.143, 1.339, 11.17], [3.715, 9.208, 7.351], [6.525, 6.808, 12.924], [8.787, 8.327, 10.497], [5.203, 6.975, 5.709], [5.535, 7.597, 13.918], [8.313, 3.641, 7.678], [6.963, 2.94, 14.554], [8.549, 8.747, 12.053], [0.012, 2.103, 7.703], [10.42, 6.852, 9.072], [4.516, 6.73, 7.149], [3.172, 1.799, 5.829], [5.078, 5.465, 5.084], [3.427, 1.845, 7.44], [9.626, 4.302, 12.183], [9.887, 3.601, 9.814], [3.462, 0.288, 5.273], [4.916, 3.97, 7.396], [7.391, 9.851, 12.016], [8.31, 1.595, 9.228], [9.313, 2.744, 8.571], [0.25, 5.217, 13.009], [0.502, 9.185, 8.011], [-0.202, 1.255, 18.215], [3.944, 4.664, 21.974], [1.467, 2.908, 23.731], [4.276, 6.413, 23.785], [9.526, 2.906, 23.786], [1.467, 6.411, 23.732], [0.073, 2.971, 19.931], [9.048, 6.41, 18.384], [2.833, 9.91, 22.258], [6.716, 9.912, 23.73], [5.421, 8.159, 23.36], [0.17, 4.656, 23.361], [3.944, 1.161, 21.974], [1.416, 8.161, 21.773], [0.169, 8.157, 23.36], [2.443, 8.191, 18.104], [9.583, 10.207, 16.417], [0.172, 1.156, 23.361], [8.084, 9.909, 22.258], [-0.254, 4.718, 18.119], [5.256, 6.115, 19.491], [9.196, 1.158, 21.973], [3.73, 2.766, 18.289], [6.666, 8.157, 21.773], [3.942, 6.253, 16.361], [1.467, 9.909, 23.731], [0.028, 9.91, 19.884], [6.718, 6.412, 23.733], [5.008, 8.104, 18.142], [2.578, 9.96, 20.039], [6.528, 4.604, 19.707], [4.323, 9.561, 16.202], [5.281, 3.033, 19.609], [1.122, 8.182, 19.654], [1.154, 4.696, 19.666], [2.833, 6.413, 22.259], [5.419, 1.159, 23.361], [4.275, 9.91, 23.785], [6.714, 2.909, 23.73], [3.87, 9.881, 18.249], [9.113, 9.927, 18.413], [9.527, 6.407, 23.783], [1.416, 4.66, 21.775], [7.554, 9.094, 15.209], [8.083, 2.907, 22.259], [8.084, 6.408, 22.258], [4.273, 2.913, 23.786], [7.782, 9.924, 20.111], [2.604, 2.785, 20.084], [7.631, 8.301, 18.114], [9.194, 4.655, 21.974], [7.81, 2.859, 20.11], [2.833, 2.912, 22.258], [6.666, 1.159, 21.774], [7.722, 1.106, 18.074], [5.418, 4.661, 23.362], [9.115, 2.965, 18.442], [6.664, 4.661, 21.775], [7.705, 4.584, 18.082], [1.416, 1.162, 21.773], [9.194, 8.158, 21.971], [6.402, 8.17, 19.664], [7.785, 6.424, 20.074], [2.535, 6.487, 20.129], [6.387, 1.136, 19.6], [2.658, 4.647, 18.285], [3.945, 8.162, 21.972], [9.526, 9.907, 23.785], [1.224, 1.163, 19.681], [0.032, 6.44, 19.898], [3.608, 6.527, 18.355], [5.272, 9.893, 19.819], [6.243, 5.525, 15.681], [2.403, 1.148, 17.92], [7.554, 0.891, 15.497], [6.145, 7.776, 16.128], [4.713, 3.697, 16.826], [4.973, 1.109, 18.065], [8.574, 6.57, 16.394], [10.078, 5.669, 14.355], [8.243, 4.59, 15.405], [9.202, 2.817, 16.36], [1.834, 2.758, 11.078], [0.799, 1.01, 11.931], [3.341, 7.2, 11.392], [9.693, 8.196, 15.28], [1.919, 8.204, 13.315], [3.436, 2.59, 12.813], [5.751, 3.265, 12.967], [3.519, 9.671, 14.2], [0.466, 1.46, 16.034], [1.231, 10.502, 14.409]]}, "notes_on_the_results": {"known_limit": "Where our DFT code holds a lanthanide's 4f shell in the core, it uses pslibrary's PAW files with an added f projector. That projector was set by agreement with VASP, so a repeat in VASP isn't wholly independent. "}, "run_times": ["melt and quench of 2 cells with the learned potential PET-MAD, 64 runs (164 atoms): 2,774 to 5,912 s each on 4 vCPUs (AMD EPYC, Intel Xeon).", "r²SCAN relaxation in our DFT code, 128 runs (164 atoms): 111 to 2,070 s each on 16 vCPUs (AMD EPYC, Intel Xeon).", "HSE06 single point in our DFT code, 4 runs (164 atoms): 469 to 1,177 s each on 16 vCPUs (AMD EPYC, Intel Xeon)."]}